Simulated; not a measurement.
{"formula": "TaNi3", "space_group": "I4/mmm", "property": "core-level shift in X-ray photoemission", "of": {"line": "Ta 4f", "reference": "tantalum, in space group 229"}, "method": {"name": "r²SCAN without spin–orbit coupling, with a core electron lifted to the Fermi level on one atom in a supercell of 64 atoms, and the valence electrons relaxed (ΔSCF). Our own script subtracts the reference crystal's result", "program": "VASP 6.6.1", "known_error": "In our tests on 43 lines of metals it missed the measured shifts by 0.3 eV on average, and Pd's and Pt's in intermetallics were about 0.6 too high."}, "notes": ["A positive shift is a higher binding energy than the reference's. The initial-state part is from the level's depth in the ground state, and the screening part is positive where the hole is screened less well than in the reference. Satellites, vibrations and surfaces are left out.", "The level's depth is from the crystal's own cell, and the screening part from two runs of the supercell with the same settings, with the hole and without. There the hole's atom is a species of its own, and the others may have softer PAW files.", "The reference was calculated at its measured structure."], "structure": {"cell": {"a": 3.599, "c": 7.416}, "sites": [["Ta", "2a", 0, 0, 0], ["Ni", "2b", 0, 0, 0.5], ["Ni", "4d", 0, 0.5, 0.25]], "relaxed_in": "r²SCAN", "starting_structure": "a measured one from the Crystallography Open Database"}, "values": {"binding_energy_from_the_fermi_level_eV": 22.92, "binding_energy_shift_eV": 1.32, "initial_state_part_eV": 1.16, "screening_part_eV": 0.15, "counted_from": "the Fermi level", "reference_counted_from": "the Fermi level"}, "ground_state": {"method": "r²SCAN", "program": "our DFT code", "energy_above_hull_meV_per_atom": 0, "magnetic_order": "none"}, "run_times": {"this_property": ["VASP, r²SCAN ground state with its core levels, 2 runs: 19 s (1 atom, 23×23×23 k-mesh) and 66 s (4 atoms, 4,500 k-points) on 16 vCPUs (AMD EPYC).", "VASP, r²SCAN ΔSCF core-level binding energy from a ground state and a core-hole run, 2 runs: 5.0 min (27 atoms, 4×4×4 k-mesh) and 26 min (64 atoms, 3×3×3 k-mesh) on 16 vCPUs.", "Together these used 8.7 vCPU-hours.", "Its runs, timed or not, include those on its reference."]}}